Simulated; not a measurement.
{"formula": "MnPd3O8", "space_group": "R-3m", "property": "phonon spectrum", "method": {"name": "harmonic phonons by finite displacements in r²SCAN", "program": "The DFT code for the forces and phonopy 4.13 for the interpolation, with our own scripts for the force constants and sums", "known_error": "In our tests of r²SCAN on magnetic insulators, mostly with a U, the highest optical frequency at Γ, without any longitudinal shift, was typically 1% from the measured one and at worst 35% (17 crystals), and the entropy, which lacks the spins' part, up to 22% too low (4)."}, "notes": ["The force constants are from frozen waves at 4 distinct wavevectors, on a superlattice that is at least 11 Å across.", "The LO–TO splitting is from Born charges and ε∞ found by perturbation theory with PBEsol+U, on the crystal as relaxed in PBEsol+U, with a U of 3.9 eV on Mn, so the longitudinal modes and the highest frequency are less sure than the rest.", "The optical frequencies at Γ are without the shift of the longitudinal modes.", "The sums over the modes are given whether or not the crystal survives to each temperature, and leave out anharmonicity, thermal expansion and the spins' part.", "An instability between the calculated wavevectors could be missed, as could a weak one to a uniform strain.", "The Debye temperature is that of a Debye spectrum with the same mean frequency, and can lie far from the usual one, which rests on the sound waves.", "The dispersion's lines are in the reciprocal axes of the conventional cell, and run from Γ up to the wave that doubles the primitive cell. A point with * is interpolated, which is least sure for the lowest branches, and can make a real mode imaginary. At ζ = 0 the longitudinal modes have their shift for that direction.", "Wavevectors q are in the reciprocal axes of the conventional cell.", "The remaining notes are on the crystal's structure and ground state.", "r²SCAN can choose the wrong magnetic order, or give one to a crystal that really has none."], "caution": "The crystal's structure or ground state is in some doubt; see the notes after the results.", "values": {"has_imaginary_modes": false, "highest_frequency_cm-1": 633, "optical_frequencies_at_gamma_cm-1": [161, 171, 171, 282, 282, 293, 293, 298, 420, 446, 446, 451, 484, 484, 486, 486, 489, 497, 499, 499, 503, 503, 519, 524, 524, 556, 556, 556, 578, 588, 600, 600, 609], "highest_longitudinal_frequency_at_gamma_cm-1": 625, "frequencies_at_zone_boundary_cm-1": {"q = (1/2, 0, 1/2)": [70, 71, 148, 148, 161, 164, 230, 256, 257, 285, 289, 387, 449, 456, 466, 473, 487, 489, 489, 502, 506, 510, 519, 526, 533, 533, 540, 563, 568, 568, 570, 572, 584, 589, 609, 620], "q = (0, 0, 3/2)": [76, 76, 142, 144, 191, 191, 232, 232, 284, 284, 306, 369, 454, 475, 484, 484, 489, 489, 510, 510, 515, 515, 520, 520, 523, 533, 533, 546, 549, 549, 566, 566, 582, 605, 628, 633], "q = (0, 1/2, 1)": [92, 93, 143, 152, 184, 190, 219, 232, 241, 250, 332, 352, 455, 461, 465, 480, 483, 492, 499, 519, 520, 522, 531, 535, 535, 540, 545, 546, 558, 558, 571, 576, 584, 591, 603, 612]}, "dispersion_cm-1": {"(ζ, 0, 0)": {"ζ = 0": [0, 0, 0, 161, 171, 171, 282, 286, 293, 293, 298, 420, 446, 446, 451, 484, 486, 486, 489, 493, 497, 499, 502, 503, 503, 519, 524, 556, 556, 556, 578, 587, 588, 600, 609, 613], "ζ = 3/4*": [75, 98, 121, 145, 170, 193, 222, 250, 270, 277, 310, 367, 464, 465, 478, 481, 483, 486, 501, 508, 509, 513, 515, 515, 529, 539, 540, 554, 560, 565, 568, 579, 582, 597, 609, 618], "ζ = 3/2": [92, 93, 143, 152, 184, 190, 219, 232, 241, 250, 332, 352, 455, 461, 465, 480, 483, 492, 499, 519, 520, 522, 531, 535, 535, 540, 545, 546, 558, 558, 571, 576, 584, 591, 603, 612]}, "(ζ, ζ, 0)": {"ζ = 0": [0, 0, 0, 161, 171, 171, 282, 286, 293, 293, 298, 420, 446, 446, 451, 484, 486, 486, 489, 493, 497, 499, 502, 503, 503, 519, 524, 556, 556, 556, 578, 587, 588, 600, 609, 613], "ζ = 1/3*": [91, 118, 128, 146, 170, 186, 187, 253, 265, 270, 299, 364, 453, 466, 468, 477, 482, 486, 503, 505, 512, 515, 525, 541, 541, 549, 549, 553, 559, 564, 567, 576, 584, 594, 595, 604], "ζ = 1/2": [92, 93, 143, 152, 184, 190, 219, 232, 241, 250, 332, 352, 455, 461, 465, 480, 483, 492, 499, 519, 520, 522, 531, 535, 535, 540, 545, 546, 558, 558, 571, 576, 584, 591, 603, 612]}, "(0, 0, ζ)": {"ζ = 0": [0, 0, 0, 161, 171, 171, 282, 282, 293, 293, 310, 422, 446, 446, 451, 484, 484, 486, 486, 497, 499, 499, 503, 503, 519, 524, 524, 556, 556, 556, 578, 585, 600, 600, 605, 625], "ζ = 3/4*": [50, 50, 100, 152, 178, 178, 263, 263, 283, 283, 309, 390, 453, 466, 466, 487, 487, 488, 496, 496, 507, 507, 512, 512, 519, 524, 524, 550, 556, 556, 580, 586, 586, 603, 614, 628], "ζ = 3/2": [76, 76, 142, 144, 191, 191, 232, 232, 284, 284, 306, 369, 454, 475, 484, 484, 489, 489, 510, 510, 515, 515, 520, 520, 523, 533, 533, 546, 549, 549, 566, 566, 582, 605, 628, 633]}}, "density_of_states": {"bin_width_cm-1": 40, "percent_of_modes": [0, 2, 4, 5, 5, 3, 7, 4, 1, 2, 0, 11, 18, 16, 16, 5]}, "mean_frequency_cm-1": 423, "mean_frequency_by_element_cm-1": {"Mn": 325, "Pd": 266, "O": 494}, "debye_temperature_of_the_mean_frequency_K": 811, "widest_gap_cm-1": 24, "branch_groups": [{"branches": 12, "range_cm-1": [0, 422], "kinetic_energy_percent": {"Pd": 60, "O": 22, "Mn": 18}}, {"branches": 24, "range_cm-1": [446, 633], "kinetic_energy_percent": {"O": 89}}], "zero_point_energy_meV_per_atom": 78.6, "vibrational_free_energy_meV_per_atom": {"50 K": 79, "100 K": 78, "200 K": 72, "298 K": 60, "600 K": -10, "1000 K": -157}, "vibrational_entropy_J_per_K_mol_atoms": {"50 K": 0.8, "100 K": 2.9, "200 K": 8.6, "298 K": 14.6, "600 K": 28.9, "1000 K": 40.9}, "isochoric_heat_capacity_J_per_K_mol_atoms": {"50 K": 1.7, "100 K": 4.9, "200 K": 12.4, "298 K": 17.5, "600 K": 22.7, "1000 K": 24.1}, "isochoric_specific_heat_at_298_K_J_per_g_K": 0.417, "mean_on_site_force_constant_N_per_m": {"Mn": 416, "Pd": 596, "O": 243}, "rms_displacement_along_one_axis_at_298_K_Å": {"Mn": 0.065, "Pd": 0.061, "O": 0.075}, "rms_displacement_along_one_axis_at_0_K_Å": {"Mn": 0.036, "Pd": 0.03, "O": 0.051}, "rms_displacement_by_axis_at_298_K_Å": {"Mn": {"c": 0.057, "perpendicular to c": 0.068}, "Pd": {"c": 0.063, "perpendicular to c": 0.059}, "O": {"c": 0.075, "perpendicular to c": 0.075}}}, "structure": {"cell": {"a": 6.061, "c": 14.107}, "sites": [["Mn", "3a", 0, 0, 0], ["Pd", "9d", 0.5, 0, 0.5], ["O", "6c", 0, 0, 0.2365], ["O", "18h", 0.1422, 0.8578, 0.0836]], "relaxed_in": "r²SCAN", "starting_structure": "a calculated one, made by putting other elements into a structure from the Materials Project or the Crystallography Open Database and relaxing it with the learned potential PET-OMat"}, "ground_state": {"method": "r²SCAN", "program": "dft", "energy_above_hull_meV_per_atom": 45, "magnetic_order": "antiferromagnetic"}, "notes_on_the_results": {"notes": ["The zone's boundary is listed only where a wave doubles the cell. The softest mode there has 60% of its kinetic energy on Pd, 26% on O and 14% on Mn, and moves the atoms mostly perpendicular to c.", "The forces are those of its calculated antiferromagnetic order at 0 K.", "The remaining notes are on the crystal's structure and ground state.", "Without a U, the gap in r²SCAN of a compound with moments on an open d shell can be several times too narrow."]}, "run_times": {"this_property": ["r²SCAN single point, 41 runs (spin-polarised): from 12 s (24 atoms, 108 k-points) to 2.4 min (48 atoms, 54 k-points) on 16 vCPUs, summing to 51 min.", "PBEsol+U single point (24 atoms, 32 k-points, spin-polarised): 10 s on 4 vCPUs (AMD EPYC).", "PBEsol+U single point (24 atoms, 196 k-points, spin-polarised): 13 s on 16 vCPUs (AMD EPYC).", "PBEsol+U relaxation (24 atoms, 32 k-points, spin-polarised, 6 steps): 16 s on 16 vCPUs (AMD EPYC).", "PBEsol+U single point with band energies, 3 runs (24 atoms, 196 k-points, spin-polarised): from 11 s (bands at 11 k-points) to 23 s (bands at 40 k-points) on 16 vCPUs, summing to 55 s.", "PBEsol+U DFPT permittivity and Born charges with their ground state (24 atoms, 49 k-points, further k-points of its own for the field's response, spin-polarised): 48 s on 16 vCPUs (AMD EPYC).", "phonopy, phonon spectrum and thermal properties from given force constants (12 atoms): 2 s on 4 vCPUs (AMD EPYC).", "phonopy, phonon density of states from given force constants (12 atoms): 2 s on 4 vCPUs (AMD EPYC).", "phonopy, phonon dispersion from given force constants (12 atoms): 2 s on 4 vCPUs (AMD EPYC).", "Together these used 14 vCPU-hours."]}}